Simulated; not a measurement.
{"series": "the step X–H → H in one of that atom's back bonds (X is the site's own atom), at the dangling bonds in a stack of SiO₂ on strained Si₀.₇₅Ge₀.₂₅(110)", "what_changes": "the site", "about": "These values are gathered from the members' own records, and the series may have further members that aren't given here. A pair of members is compared in the methods that have both. The methods disagree on it if two put it in opposite orders, each by more than any stated margin, and it's otherwise too close to tell if one is within that margin. Signs are counted likewise. A percentage is null where the mean size is within the margin. Agreement between methods doesn't show that they're right.", "quantities": [{"quantity": "the barrier from the start, in eV", "methods_and_checks": ["Plane-wave PAW DFT, with waves that fade out about a cutoff of 510 eV and end at 561, the one k-point (¼, ¼, ¼) and 0.01 eV of Gaussian smearing. A learned potential proposed each route, and r²SCAN and HSE06 each relaxed its ends and its elastic band, unless a member's note says otherwise. The other hybrids are single points on HSE06's path, and the other functionals on r²SCAN's. Each member has its own lowest route, so the partner atoms can differ, as well as what the series changes. A route has a start and an end. Each is this route's own local minimum, with the reactants or the products side by side, and their lowest form can lie well under it. Against 10 measured activation energies of H₂'s reaction with dangling bonds and of the H's loss, with zero-point terms, HSE06 was 0.35 eV off on average (16% of their size). That missed our marks, but beat predicting no change between like cases. The others' mean misses were: HISS 0.36 eV (17%), r²SCAN 0.39 eV (18%). At the Si and Ge of a channel, its barriers counted from H₂ in the gas were on average 0.33 eV too low (21%), and its energies to free an H atom 0.48 eV too high (18%). Some of the measured barriers count from H₂ dissolved in the oxide, which could move that first error by 0.1 eV (6%) either way. Those are all in Si, SiGe, SiC or SiO₂, and no other material's, passivant's or step's energy was checked."], "members": [{"member": "a dangling bond on Si, backed by three Si (a centre of the Pb family), at H124, 0.7 Å into the Si₀.₇₅Ge₀.₂₅ from interface 2, strained Si₀.₇₅Ge₀.₂₅(110) under SiO₂", "note": "In HSE06 and r²SCAN the end lies under 0.03 eV below the top, and so is hardly a minimum.", "HSE06": 1.99, "HISS": 2.16, "r²SCAN": 1.92, "RPBE": 1.85}, {"member": "a dangling bond on Si, backed by two O and one Si, at H123, 1.4 Å into the amorphous SiO₂ from interface 1, strained Si₀.₇₅Ge₀.₂₅(110) under SiO₂", "note": "In HSE06 and r²SCAN H232 ends on Si113 alone, and not midway in a bond.", "HSE06": 2.75, "HISS": 2.91, "r²SCAN": 2.62, "RPBE": 2.49}], "agreement": {"margin": 0.05, "all methods": {"on_each_member's_sign": {"agree": 2, "disagree": 0}, "on_each_pair's_order": {"agree": 1, "disagree": 0}}, "HISS against HSE06": {"on_each_member's_sign": {"agree": 2, "disagree": 0}, "on_each_pair's_order": {"agree": 1, "disagree": 0}, "mean_difference": 0.165, "mean_absolute_difference_as_percent_of_the_mean_size": 7.0, "mean_absolute_difference_in_changes_between_members_as_percent_of_their_mean_size": 1.3}, "r²SCAN against HSE06": {"on_each_member's_sign": {"agree": 2, "disagree": 0}, "on_each_pair's_order": {"agree": 1, "disagree": 0}, "mean_difference": -0.1, "mean_absolute_difference_as_percent_of_the_mean_size": 4.2, "mean_absolute_difference_in_changes_between_members_as_percent_of_their_mean_size": 7.9}, "RPBE against HSE06": {"on_each_member's_sign": {"agree": 2, "disagree": 0}, "on_each_pair's_order": {"agree": 1, "disagree": 0}, "mean_difference": -0.2, "mean_absolute_difference_as_percent_of_the_mean_size": 8.4, "mean_absolute_difference_in_changes_between_members_as_percent_of_their_mean_size": 15.8}}}, {"quantity": "the reverse barrier, in eV", "methods_and_checks": ["Plane-wave PAW DFT, with waves that fade out about a cutoff of 510 eV and end at 561, the one k-point (¼, ¼, ¼) and 0.01 eV of Gaussian smearing. A learned potential proposed each route, and r²SCAN and HSE06 each relaxed its ends and its elastic band, unless a member's note says otherwise. The other hybrids are single points on HSE06's path, and the other functionals on r²SCAN's. Each member has its own lowest route, so the partner atoms can differ, as well as what the series changes. A route has a start and an end. Each is this route's own local minimum, with the reactants or the products side by side, and their lowest form can lie well under it. Against 10 measured activation energies of H₂'s reaction with dangling bonds and of the H's loss, with zero-point terms, HSE06 was 0.35 eV off on average (16% of their size). That missed our marks, but beat predicting no change between like cases. The others' mean misses were: HISS 0.36 eV (17%), r²SCAN 0.39 eV (18%). At the Si and Ge of a channel, its barriers counted from H₂ in the gas were on average 0.33 eV too low (21%), and its energies to free an H atom 0.48 eV too high (18%). Some of the measured barriers count from H₂ dissolved in the oxide, which could move that first error by 0.1 eV (6%) either way. Those are all in Si, SiGe, SiC or SiO₂, and no other material's, passivant's or step's energy was checked."], "members": [{"member": "a dangling bond on Si, backed by three Si (a centre of the Pb family), at H124, 0.7 Å into the Si₀.₇₅Ge₀.₂₅ from interface 2, strained Si₀.₇₅Ge₀.₂₅(110) under SiO₂", "note": "In HSE06 and r²SCAN the end lies under 0.03 eV below the top, and so is hardly a minimum.", "HSE06": 0.01, "HISS": 0.03, "r²SCAN": 0.0, "RPBE": 0.0}, {"member": "a dangling bond on Si, backed by two O and one Si, at H123, 1.4 Å into the amorphous SiO₂ from interface 1, strained Si₀.₇₅Ge₀.₂₅(110) under SiO₂", "note": "In HSE06 and r²SCAN H232 ends on Si113 alone, and not midway in a bond.", "HSE06": 1.0, "HISS": 1.0, "r²SCAN": 0.87, "RPBE": 0.9}], "agreement": {"margin": 0.05, "all methods": {"on_each_member's_sign": {"agree": 1, "disagree": 0, "too_close_to_tell": 1}, "on_each_pair's_order": {"agree": 1, "disagree": 0}}, "HISS against HSE06": {"on_each_member's_sign": {"agree": 1, "disagree": 0, "too_close_to_tell": 1}, "on_each_pair's_order": {"agree": 1, "disagree": 0}, "mean_difference": 0.01, "mean_absolute_difference_as_percent_of_the_mean_size": 2.0, "mean_absolute_difference_in_changes_between_members_as_percent_of_their_mean_size": 2.0}, "r²SCAN against HSE06": {"on_each_member's_sign": {"agree": 1, "disagree": 0, "too_close_to_tell": 1}, "on_each_pair's_order": {"agree": 1, "disagree": 0}, "mean_difference": -0.07, "mean_absolute_difference_as_percent_of_the_mean_size": 13.9, "mean_absolute_difference_in_changes_between_members_as_percent_of_their_mean_size": 12.1}, "RPBE against HSE06": {"on_each_member's_sign": {"agree": 1, "disagree": 0, "too_close_to_tell": 1}, "on_each_pair's_order": {"agree": 1, "disagree": 0}, "mean_difference": -0.055, "mean_absolute_difference_as_percent_of_the_mean_size": 10.9, "mean_absolute_difference_in_changes_between_members_as_percent_of_their_mean_size": 9.1}}}, {"quantity": "the reaction energy, in eV", "methods_and_checks": ["Plane-wave PAW DFT, with waves that fade out about a cutoff of 510 eV and end at 561, the one k-point (¼, ¼, ¼) and 0.01 eV of Gaussian smearing. A learned potential proposed each route, and r²SCAN and HSE06 each relaxed its ends and its elastic band, unless a member's note says otherwise. The other hybrids are single points on HSE06's path, and the other functionals on r²SCAN's. Each member has its own lowest route, so the partner atoms can differ, as well as what the series changes. A route has a start and an end. Each is this route's own local minimum, with the reactants or the products side by side, and their lowest form can lie well under it. Against 10 measured activation energies of H₂'s reaction with dangling bonds and of the H's loss, with zero-point terms, HSE06 was 0.35 eV off on average (16% of their size). That missed our marks, but beat predicting no change between like cases. The others' mean misses were: HISS 0.36 eV (17%), r²SCAN 0.39 eV (18%). At the Si and Ge of a channel, its barriers counted from H₂ in the gas were on average 0.33 eV too low (21%), and its energies to free an H atom 0.48 eV too high (18%). Some of the measured barriers count from H₂ dissolved in the oxide, which could move that first error by 0.1 eV (6%) either way. Those are all in Si, SiGe, SiC or SiO₂, and no other material's, passivant's or step's energy was checked."], "members": [{"member": "a dangling bond on Si, backed by three Si (a centre of the Pb family), at H124, 0.7 Å into the Si₀.₇₅Ge₀.₂₅ from interface 2, strained Si₀.₇₅Ge₀.₂₅(110) under SiO₂", "note": "In HSE06 and r²SCAN the end lies under 0.03 eV below the top, and so is hardly a minimum.", "HSE06": 1.99, "HISS": 2.14, "r²SCAN": 1.92, "RPBE": 1.85}, {"member": "a dangling bond on Si, backed by two O and one Si, at H123, 1.4 Å into the amorphous SiO₂ from interface 1, strained Si₀.₇₅Ge₀.₂₅(110) under SiO₂", "note": "In HSE06 and r²SCAN H232 ends on Si113 alone, and not midway in a bond.", "HSE06": 1.75, "HISS": 1.9, "r²SCAN": 1.75, "RPBE": 1.59}], "agreement": {"margin": 0.05, "all methods": {"on_each_member's_sign": {"agree": 2, "disagree": 0}, "on_each_pair's_order": {"agree": 1, "disagree": 0}}, "HISS against HSE06": {"on_each_member's_sign": {"agree": 2, "disagree": 0}, "on_each_pair's_order": {"agree": 1, "disagree": 0}, "mean_difference": 0.15, "mean_absolute_difference_as_percent_of_the_mean_size": 8.0, "mean_absolute_difference_in_changes_between_members_as_percent_of_their_mean_size": 0.0}, "r²SCAN against HSE06": {"on_each_member's_sign": {"agree": 2, "disagree": 0}, "on_each_pair's_order": {"agree": 1, "disagree": 0}, "mean_difference": -0.035, "mean_absolute_difference_as_percent_of_the_mean_size": 1.9, "mean_absolute_difference_in_changes_between_members_as_percent_of_their_mean_size": 29.2}, "RPBE against HSE06": {"on_each_member's_sign": {"agree": 2, "disagree": 0}, "on_each_pair's_order": {"agree": 1, "disagree": 0}, "mean_difference": -0.15, "mean_absolute_difference_as_percent_of_the_mean_size": 8.0, "mean_absolute_difference_in_changes_between_members_as_percent_of_their_mean_size": 8.3}}}, {"quantity": "the top's height over the separated reactants, with the site neutral, any molecule in the gas and any carrier at the band edge of Si₀.₇₅Ge₀.₂₅, in eV", "methods_and_checks": ["Plane-wave PAW DFT, with waves that fade out about a cutoff of 510 eV and end at 561, the one k-point (¼, ¼, ¼) and 0.01 eV of Gaussian smearing. A learned potential proposed each route, and r²SCAN and HSE06 each relaxed its ends and its elastic band, unless a member's note says otherwise. The other hybrids are single points on HSE06's path, and the other functionals on r²SCAN's. Each member has its own lowest route, so the partner atoms can differ, as well as what the series changes. A route has a start and an end. Each is this route's own local minimum, with the reactants or the products side by side, and their lowest form can lie well under it. Against 10 measured activation energies of H₂'s reaction with dangling bonds and of the H's loss, with zero-point terms, HSE06 was 0.35 eV off on average (16% of their size). That missed our marks, but beat predicting no change between like cases. The others' mean misses were: HISS 0.36 eV (17%), r²SCAN 0.39 eV (18%). At the Si and Ge of a channel, its barriers counted from H₂ in the gas were on average 0.33 eV too low (21%), and its energies to free an H atom 0.48 eV too high (18%). Some of the measured barriers count from H₂ dissolved in the oxide, which could move that first error by 0.1 eV (6%) either way. Those are all in Si, SiGe, SiC or SiO₂, and no other material's, passivant's or step's energy was checked."], "members": [{"member": "a dangling bond on Si, backed by three Si (a centre of the Pb family), at H124, 0.7 Å into the Si₀.₇₅Ge₀.₂₅ from interface 2, strained Si₀.₇₅Ge₀.₂₅(110) under SiO₂", "note": "In HSE06 and r²SCAN the end lies under 0.03 eV below the top, and so is hardly a minimum.", "HSE06": 1.99, "HISS": 2.16, "r²SCAN": 1.92, "RPBE": 1.85}, {"member": "a dangling bond on Si, backed by two O and one Si, at H123, 1.4 Å into the amorphous SiO₂ from interface 1, strained Si₀.₇₅Ge₀.₂₅(110) under SiO₂", "note": "In HSE06 and r²SCAN H232 ends on Si113 alone, and not midway in a bond.", "HSE06": 2.75, "HISS": 2.9, "r²SCAN": 2.62, "RPBE": 2.49}], "agreement": {"margin": 0.05, "all methods": {"on_each_member's_sign": {"agree": 2, "disagree": 0}, "on_each_pair's_order": {"agree": 1, "disagree": 0}}, "HISS against HSE06": {"on_each_member's_sign": {"agree": 2, "disagree": 0}, "on_each_pair's_order": {"agree": 1, "disagree": 0}, "mean_difference": 0.16, "mean_absolute_difference_as_percent_of_the_mean_size": 6.8, "mean_absolute_difference_in_changes_between_members_as_percent_of_their_mean_size": 2.6}, "r²SCAN against HSE06": {"on_each_member's_sign": {"agree": 2, "disagree": 0}, "on_each_pair's_order": {"agree": 1, "disagree": 0}, "mean_difference": -0.1, "mean_absolute_difference_as_percent_of_the_mean_size": 4.2, "mean_absolute_difference_in_changes_between_members_as_percent_of_their_mean_size": 7.9}, "RPBE against HSE06": {"on_each_member's_sign": {"agree": 2, "disagree": 0}, "on_each_pair's_order": {"agree": 1, "disagree": 0}, "mean_difference": -0.2, "mean_absolute_difference_as_percent_of_the_mean_size": 8.4, "mean_absolute_difference_in_changes_between_members_as_percent_of_their_mean_size": 15.8}}}]}